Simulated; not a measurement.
{"formula": "YPtSn4", "space_group": "Cmcm", "property": "electric field gradients and quadrupole couplings", "method": {"name": "r²SCAN", "program": "dft", "known_error": "These runs use's own PAW data, which differ from the ground state's."}, "notes": ["The gradients are for atoms at rest. Vzz is the tensor's principal value of largest size. A site's number counts its element's sites in the structure's order.", "Spin–orbit coupling is left out, which can move the gradients at and beside Pt and Sn. In our tests it moved some heavy elements' by next to nothing, and Bi's in Bi₂Se₃ by over half.", "We haven't compared a gradient at Pt with measurement, so the known error doesn't cover it.", "The remaining notes are on the crystal's structure and ground state.", "r²SCAN puts grey tin, the reference for Sn, about 0.1 eV per atom too far below white tin, the metal (against the real difference in Mehl et al., arXiv:2010.07168). So a metal's formation energy can be about 0.1 eV too high for each Sn atom, as our fit to measured intermetallics also finds, with a wide scatter. That changes its energy above the hull only where elemental Sn is a competing phase."], "caution": "Some of these results are doubtful; see the notes after them.", "structure": {"cell": {"a": 4.341, "b": 21.301, "c": 6.409}, "sites": [["Y", "4c", 0, 0.4096, 0.25], ["Pt", "4c", 0, 0.6948, 0.25], ["Sn", "4a", 0, 0, 0], ["Sn", "4c", 0, 0.5698, 0.25], ["Sn", "8f", 0, 0.1925, 0.5127]], "relaxed_in": "r²SCAN", "starting_structure": "a calculated one from the Alexandria database"}, "values": {"sites": {"Y": {"Vzz_1e21_V_per_m2": 3.2, "asymmetry": 0.51}, "Pt": {"Vzz_1e21_V_per_m2": 4.85, "asymmetry": 0.96, "Vzz_axis": "along c"}, "Sn1": {"Vzz_1e21_V_per_m2": 16.2, "asymmetry": 0.98}, "Sn2": {"Vzz_1e21_V_per_m2": 21.2, "asymmetry": 0.2}, "Sn3": {"Vzz_1e21_V_per_m2": -9.55, "asymmetry": 0.49}}}, "ground_state": {"method": "r²SCAN", "program": "dft", "energy_above_hull_meV_per_atom": 130, "magnetic_order": "none"}, "notes_on_the_results": {"notes": ["At Pt, a coarser mesh of k-points changes the gradient by 7%.", "By Löwdin's projections in the DFT code, Pt's d orbitals hold 9.04 electrons, and dxy + dx²−y² − (dxz + dyz)/2 − dz² is 0.00, with z along the axis of Vzz. These counts move charge from anions to cations, so they compare only between sites with like neighbours, and to about 0.03 electron. A positive imbalance makes Vzz more positive, but uneven p orbitals, which aren't counted, often outweigh it.", "The gradient at Pt is what is left of large parts that cancel.", "At Y, Sn1, Sn2 and Sn3, a coarser mesh of k-points may change the gradient by up to a quarter, or by 0.04 × 10²¹ V/m² where it is small.", "Where the asymmetry is near 1, Vzz's sign and axis say little."]}, "run_times": {"this_property": ["r²SCAN single point with electric field gradients (12 atoms, 630 k-points): 2.0 min on 4 vCPUs (Intel Xeon).", "r²SCAN single point with electric field gradients on a coarser k-mesh as a check (12 atoms, 336 k-points): 58 s on 4 vCPUs (Intel Xeon).", "r²SCAN single point (12 atoms, 336 k-points): 35 s on 16 vCPUs (Intel Xeon).", "Together these used 21 vCPU-minutes."]}}